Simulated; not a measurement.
{"formula": "Ba3BiI3", "space_group": "Pm-3m", "property": "band gap", "method": {"name": "HSE06, without phonons or spin–orbit coupling, but for the values that name the coupling", "program": "dft", "known_error": "In our tests on 56 compounds of Tl, Pb or Bi, HSE06 without spin–orbit coupling missed the measured gap by 0.5 eV on average, and was usually too wide."}, "notes": ["The change that spin–orbit coupling makes to the gap is from HSE06 made self-consistent with it.", "In our tests on 16 gaps under 4 eV, HSE06 with the coupling was 0.2 eV narrower than measured on average, and it can be 1 eV narrower in an ionic crystal.", "The remaining notes are on the crystal's structure and ground state.", "The ground state's two gaps alone don't show whether spin–orbit coupling has inverted the bands."], "caution": "Some of these results are doubtful; see the notes after them.", "values": {"band_gap_eV": 1.3, "gap_type": "direct", "valence_top_at": "Γ", "conduction_bottom_at": "Γ", "least_direct_gap_eV": 1.3, "band_gap_with_spin_orbit_eV": 0.8, "least_direct_gap_with_spin_orbit_eV": 0.8}, "structure": {"cell": {"a": 7.013}, "sites": [["Ba", "3c", 0, 0.5, 0.5], ["Bi", "1b", 0.5, 0.5, 0.5], ["I", "3d", 0.5, 0, 0]], "relaxed_in": "r²SCAN+rVV10", "starting_structure": "a calculated one from the Alexandria database"}, "ground_state": {"method": "r²SCAN+rVV10", "program": "dft", "energy_above_hull_meV_per_atom": 22, "band_gap_eV": 0.99, "band_gap_with_spin_orbit_eV": 0.54, "magnetic_order": "none"}, "notes_on_the_results": {"notes": ["In so narrow a gap the coupling may have inverted the bands, which this calculation doesn't check."]}, "run_times": {"this_property": ["HSE06 single point with band energies (7 atoms, 54 k-points, bands at 1 k-point): 13 s on 16 vCPUs (AMD EPYC).", "HSE06 single point (7 atoms, 32 k-points): 8 s on 16 vCPUs (AMD EPYC).", "HSE06+SOC single point (7 atoms, 32 k-points): 47 s on 16 vCPUs (AMD EPYC).", "Together these used 18 vCPU-minutes."]}}